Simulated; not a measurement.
{"formula": "MgSiO3", "space_group": "R-3", "property": "elastic stiffness", "method": {"name": "r²SCAN, from the stresses under strains of about 1% with the atoms relaxed, at 0 K", "program": "dft", "known_error": "In our tests of r²SCAN on semiconductors and insulators without moments, the bulk modulus was typically 6% from the measured one (167 crystals), and the shear modulus 4%, mostly too high (57)."}, "notes": ["The constants are the independent ones, in Voigt's notation, with x along a and y in the plane of a and b.", "The first three moduli are a polycrystal's, as Hill's means of Reuss's and Voigt's bounds, and they give the sound speeds and the Debye temperature. The hydrostatic bulk modulus is a single crystal's, in the limit of zero pressure. The minimum conductivity is Cahill's estimate of what vibrations alone would carry in the same solid fully disordered, at high temperature, and isn't the crystal's.", "An elastically stable crystal can still have unstable vibrations.", "The remaining notes are on the crystal's structure and ground state.", "The gap in r²SCAN is typically 20 to 30% too narrow, by our tests."], "values": {"bulk_modulus_GPa": 212, "shear_modulus_GPa": 134, "young_modulus_GPa": 332, "poisson_ratio": 0.24, "elastically_stable": true, "elastic_constants_GPa": {"C11": 465, "C12": 153, "C13": 80.8, "C33": 377, "C44": 109, "C14": 17.3, "C15": 27.9}, "density_g_per_cm3": 3.8, "hydrostatic_bulk_modulus_GPa": 210, "bulk_modulus_bounds_GPa": [210, 215], "shear_modulus_bounds_GPa": [128, 141], "universal_anisotropy_index": 0.55, "bulk_over_shear_modulus": 1.58, "young_moduli_along_x_y_z_GPa": [389, 389, 356], "linear_compressibilities_along_x_y_z_per_TPa": [1.35, 1.35, 2.08], "longitudinal_sound_speed_km_per_s": 10.1, "transverse_sound_speed_km_per_s": 5.94, "mean_sound_speed_km_per_s": 6.58, "debye_temperature_K": 951, "minimum_lattice_thermal_conductivity_W_per_m_K": 2.9}, "measured": ["Measured: C11 472 GPa (ilmenite, single crystal).", "Measured: C11 472 GPa (ilmenite structure, 298 K).", "Measured: C12 168 GPa (ilmenite structure, 298 K).", "Measured: C12 168 GPa (ilmenite, single crystal).", "Measured: C13 70 GPa (ilmenite, single crystal).", "Measured: C33 382 GPa (ilmenite structure, 298 K).", "Measured: C33 368 GPa (single crystal, Brillouin spectroscopy at room conditions).", "Measured: C44 106 GPa (ilmenite structure, 298 K).", "Measured: Debye temperature 943 K (ilmenite, from elastic constants, from room-temperature mean sound velocity).", "Measured: Debye temperature 943 K (ilmenite, 298 K, from elastic constants, from room-temperature elastic moduli).", "Measured: Poisson's ratio 0.24 (akimotoite).", "Measured on MgSiO3 (phase not stated): Young's modulus 90 GPa (ceramic).", "Measured: bulk modulus 212 GPa (ilmenite, Brillouin scattering).", "Measured: bulk modulus 212 GPa (ilmenite structure, 298 K, adiabatic).", "Measured: density 3.81 g/cm³ (ilmenite).", "Measured: density 3.8 g/cm³ (ilmenite, 298 K).", "Measured: density 3.81 g/cm³ (ilmenite type, from unit cell).", "Measured: longitudinal speed of sound 10.11 km/s (ilmenite, 298 K, isotropic aggregate (VRH)).", "Measured: longitudinal speed of sound 10.1 km/s (ilmenite, 298 K, isotropic average from elastic moduli).", "Measured: longitudinal speed of sound 10.1 km/s (akimotoite).", "Measured on MgSiO3 (Pbca): mean speed of sound 5.376 km/s (measured elastic constants).", "Measured: shear modulus 130 GPa (Brillouin scattering).", "Measured: shear modulus 131 GPa (single crystal, Brillouin spectroscopy).", "Measured: transverse speed of sound 5.9 km/s (ilmenite, 298 K, VRH aggregate from single-crystal moduli).", "Measured: transverse speed of sound 5.89 km/s (ilmenite, 298 K, isotropic average from elastic moduli)."], "structure": {"cell": {"a": 4.731, "c": 13.562}, "sites": [["Mg", "6c", 0, 0, 0.1404], ["Si", "6c", 0, 0, 0.3422], ["O", "18f", 0.0113, 0.3807, 0.9264]], "relaxed_in": "r²SCAN", "starting_structure": "a calculated one from the Materials Project"}, "ground_state": {"method": "r²SCAN", "program": "dft", "energy_above_hull_meV_per_atom": 109, "magnetic_order": "none"}, "notes_on_the_results": {"notes": ["The remaining notes are on the crystal's structure and ground state.", "The crystal lies 109 meV per atom above another structure of this formula, a measured one (COD 1548551) in space group P2_1/c."]}, "run_times": {"this_property": ["r²SCAN relaxation in a fixed cell for the elastic constants, 4 runs (10 atoms, 6×6×6 k-mesh, 4 steps): 12 to 29 s each on 4 vCPUs, summing to 84 s."]}}